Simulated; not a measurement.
{"formula": "MnBrCl", "space_group": "C2/m", "property": "relaxed structure and formation energy", "method": {"name": "r²SCAN+U+rVV10 (U = 1.7 eV on Mn)", "program": "dft", "known_error": "On oxides and halides with a U in our tests, it missed measured formation enthalpies by 0.03 eV per atom and volumes by 2% on average. Its competing phases and elements may have used any of our builds. Put on one zero, their energies agreed within 0.13 meV per atom in nine of ten, but about one magnetic run in fifty ended in another state."}, "notes": ["A learned potential took the relaxation's first steps, and DFT finished it. No distortion of lower symmetry was looked for, except any that an order of spins or orbitals brings, so the crystal may be unstable against one.", "The hull is built from a list of measured and predicted phases of these elements, in the same method. Most of those were relaxed by a learned potential and then loosely by DFT, which in a few left the potential's cell as it was.", "The energies of the metals with a U, and of O₂, F₂ and Cl₂, each have a shift that is fitted to measured formation enthalpies.", "The formation energy is relative to Mn's fitted energy, solid Br₂ and Cl₂'s fitted energy.", "Our list of phases has no other structure of this formula, so none was compared.", "Its gap is called direct or indirect in the zone of the magnetic cell, which is twice as large as the crystal's primitive cell and folds its bands.", "In our tests on five chlorides and bromides, the gap in r²SCAN with a U was up to 1.5 eV too narrow.", "r²SCAN+U+rVV10 can choose the wrong magnetic order, or give one to a crystal that really has none."], "values": {"formation_energy_eV_per_atom": -1.445, "energy_above_hull_meV_per_atom": 2, "band_gap_eV": 3.8, "gap_is_direct": true, "least_direct_gap_eV": 3.8, "density_g_per_cm3": 3.78, "volume_Å3_per_atom": 24.93, "magnetic_order": "antiferromagnetic", "kind_of_order_is_decided_in_this_method": true, "net_moment_μB_per_formula_unit": 0.0, "dimensions_of_bonding": 2, "is_polar": false, "nearest_neighbours_Å": {"Mn–Cl": 2.55, "Mn–Br": 2.68}, "neighbours": {"Mn": "3 Cl at 2.55 Å and 3 Br (1 at 2.68 and 2 at 2.69 Å) [MnCl₃Br₃ octahedron, angles 86 to 95°]", "Br": "3 Mn (1 at 2.68 and 2 at 2.69 Å)", "Cl": "3 Mn at 2.55 Å"}, "shortest_distances_of_other_pairs_Å": {"Mn–Mn": 3.73}, "lowest_mixture_of_other_formulas": [{"formula": "MnBr2", "space_group": "P-3m1", "share_of_atoms": 0.5, "formation_energy_eV_per_atom": -1.259, "structure_is_from": "the Materials Project"}, {"formula": "MnCl2", "space_group": "R-3m", "share_of_atoms": 0.5, "formation_energy_eV_per_atom": -1.635, "structure_is_from": "the Materials Project"}], "energy_above_that_mixture_meV_per_atom": 2}, "structure": {"cell": {"a": 13.605, "b": 3.78, "c": 6.514, "beta": 116.74}, "sites": [["Mn", "4i", 0.2497, 0, 0.2465], ["Br", "4i", 0.378, 0, 0.7022], ["Cl", "4i", 0.1383, 0, 0.8093]], "relaxed_in": "r²SCAN+U+rVV10 (U = 1.7 eV on Mn)", "before_relaxation": {"source": "a calculated one from the Alexandria database", "space_group": "C2/m", "cell": {"a": 14.895, "b": 3.797, "c": 6.574, "beta": 115.16}, "sites": [["Mn", "4i", 0.25, 0, 0.2453], ["Br", "4i", 0.3645, 0, 0.6933], ["Cl", "4i", 0.1497, 0, 0.8178]]}}, "notes_on_the_results": {"notes": ["Through its 3 Br and 3 Cl, Mn shares edges with 6 Mn.", "The strongest bonds, judged by their lengths, form layers, and the shortest contact between those is Br–Cl at 3.79 Å.", "Occupations of the d shells' natural orbitals, out of 1 for each spin, with U = 1.7 eV on Mn: Mn, majority 1.00 × 5 and minority 0.10 × 2, 0.02 × 3."]}, "run_times": {"relaxation_and_ground_state": ["The learned potential PET-OMat, first guess at the structure, which DFT may not use (6 atoms): 9 s on 4 vCPUs (Intel Xeon).", "r²SCAN+U+rVV10 single point, 15 runs (spin-polarised): from 9 s (6 atoms, 60 k-points, light settings) to 23 s (6 atoms, 60 k-points) on 4 vCPUs, summing to 3.2 min.", "r²SCAN+U+rVV10 single point, 9 runs (spin-polarised, light settings): from 4 s (12 atoms, 32 k-points) to 9 s (6 atoms, 200 k-points) on 16 vCPUs, summing to 54 s.", "r²SCAN+U+rVV10 relaxation, 6 runs (spin-polarised): from 5 s (6 atoms, 60 k-points, 2 steps) to 16 s (12 atoms, 180 k-points, 4 steps) on 16 vCPUs (AMD EPYC), summing to 67 s.", "r²SCAN+U+rVV10 single point with band energies, 2 runs (12 atoms, 180 k-points, spin-polarised): 13 s (bands at 99 k-points) and 16 s (bands at 31 k-points) on 16 vCPUs (AMD EPYC).", "Together these used 54 vCPU-minutes."]}}